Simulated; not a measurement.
{"property": "core-level binding energies and their shifts (XPS)", "surface": "dried amorphous SiO₂, with strained, exposed Si and 1.4 free OH per nm²", "species": "SiH2I2 (diiodosilane), after a reaction on the surface. It is split into HI2Si (bonded to the surface's O) and H (bonded to the surface's Si). Within the adsorbate 1 Si–H bond opened. Within the slab 1 Si–O bond opened.", "series": ["Core levels of the products of the adsorption of the disubstituted silanes, SiH2X2, on dried amorphous SiO₂, with strained, exposed Si and 1.4 free OH per nm², changing the group X", "Core levels of the products of the adsorption of SiH2I2 on amorphous SiO₂, changing how the surface is ended"], "slab": "The slab was cut from a glass that the learned potential PET-MAD-S 1.6 quenched from the melt, and that r²SCAN+rVV10 relaxed to zero stress. Its lower part is held, and the cut bonds there are capped with H or OH. That potential chose which silanols to condense, and annealed the top, and r²SCAN+rVV10 then chose among several forms. Here its cell has 58 O, 30 Si, 10 H and 2 I in all, on 1.45 nm², which makes 0.69 of the added species per nm². This is one patch of 1.5 nm² of one glass, whose sites differ from each other and from other patches'. It has strained small rings, and hollows about 5 Å deep. Its two silanols are a vicinal pair, with no hydrogen bond. One top Si is strongly flattened, and may be unusually reactive. The clean face is metastable, as a rearranged form of a slab of 95 atoms lies about 2.4 eV lower in r²SCAN+rVV10.", "definition": "A binding energy is the energy that takes one electron out of that atom's core shell, with the other electrons relaxed and the nuclei held, as in the main line of an X-ray photoelectron spectrum (XPS). It counts from the clean face's vacuum level, with the substrate's own lines held where they are on the clean face, as spectra are aligned in practice. A measured spectrum counts from the sample's Fermi level, and so lies several eV lower, so it's the distances between the lines here, the substrate's included, that compare with one. A shift is this line less the other, so that a positive one is a higher binding energy. Its initial-state part is the change in the depth of the shell's Kohn–Sham level without a hole, and its final-state part is the rest, which is negative where the hole is better screened. Satellites, multiplets and vibrations are left out.", "method": "Plane-wave PAW DFT in VASP 6.6.1, in r²SCAN, HSE06 and PBEsol, all on that one structure, with a cutoff of 450 eV, real-space projectors, Gaussian smearing of 0.05 eV, the Γ point, and the Coulomb kernel cut off across the vacuum. The PAW files are O, Si_GW, H and I. Each energy is the difference of two self-consistent total energies, with and without the hole (ΔSCF). The hole is spherical and has no spin, and the rest of the core is frozen. The runs have no spin. The electron leaves the slab. Our own classical correction turns the thin slab, with a hole in every cell, into a thick solid with one hole. It treats the hole as a charge in a layered dielectric (after Komsa and Pasquarello, Phys. Rev. Lett. 110, 095505, 2013), whose permittivity is the slab's own answer to a field in r²SCAN. With a hole the bands' fillings are held, with few or no empty bands, so VASP's warnings of too few bands and of their order are expected. The energy is minimised until a step gains under 3 meV, or for at most 16 steps (twice, if those still gain over 30), in PBEsol from the ground state's orbitals, and then in each other functional from the last one's. That aims at the state which grows out of the ground state, though where the hole pulls an empty level down, electrons can drift into it. Charges are Bader's, from critic2, and count the hole's own. They're only a rough guide to a shift, since a hole makes its atom's basin swell, and the border between two atoms of one element moves easily. So a species' gain of Bader electrons overstates what the hole draws from the slab, most of all where its atom is bonded to the surface. A bond here is a distance within about 0.4 Å of the sum of two covalent radii. For H that is 0.3 Å, so a line's fragment may be named without an H that bridges to the surface.", "scale": "The calculation gives only differences, so each functional is made to match one measured line of each element, which no shift depends on: Si 2p3/2 at 107.1 eV in SiH4 gas (our estimate from the 107.3 eV that Ozaki et al., 2016 give for Si 2p, which we take for the doublet's centre); I 3d5/2 at 627.56 eV in HI gas (as given by Beach, 1985); O 1s at 539.9 eV in H2O gas (as given by Ozaki et al., 2016).", "known_errors": "Our lab check was on OH, water and small molecules on oxides, half of them on TiO₂. r²SCAN missed 14 measured shifts between two lines of one element in one sample by 0.30 eV on average, or 11% of their mean size (HSE06 by 0.31 eV and PBEsol by 0.29 eV), and by 1.1 at most, and had the right sign in 14 of the 14 of 0.2 eV or more. It missed 4 distances between lines of unlike elements by 0.34 eV on average, or 0.16% (HSE06 by 0.26 eV and PBEsol by 0.53 eV), and by 0.5 at most. That met our own marks. It had no case like this one, with such a species on this sort of substrate, so these values' errors may be larger. On the molecules by which we chose the PAW files, r²SCAN's shifts differed on average from those of all-electron PySCF, whose whole core relaxes, by 0.18 eV for Si (7%; 6 molecules; 0.11 eV in the final-state part alone), 0.05 eV for I (1%; 3 molecules; 0.32 eV in the final-state part alone) and 0.03 eV for O (2%; 8 molecules; 0.05 eV in the final-state part alone). In tests on a few insulators and semiconductors, a line moved by 0.03 eV on average and 0.16 at most with the holes twice as far apart, at the same coverage (21 holes, in PBEsol); by 0.03 eV on average and 0.10 at most with a thicker slab (9 holes, in PBEsol); by 0.01 eV on average and 0.08 at most with a finer k-mesh (15 holes, in PBEsol); by 0.03 eV on average and 0.13 at most with a cutoff of 600 eV and exact projectors (9 holes, in r²SCAN). Between our thin slabs of one compound, the distance of the substrate's own lines from each other varies by up to about 0.4 eV (0.7 in SrTiO₃). No shift of a surface species from a free molecule was checked against measurements, and such a one also has the error of the face's vacuum level. The lines are for this coverage, and include the field of the species in the other cells. In three PBEsol tests outside metals, a quarter of the coverage moved a line by 0.14 to 0.37 eV, or 14 to 27% of the species' change to the vacuum level. A line also depends on its structure: bonds 0.02 Å shorter moved one molecule's Hf 4f by 0.22 eV.", "substrate": {"about": "Its own lines are of a hole on one atom near the clean slab's middle, which is only 5 Å under its outermost atoms, moved by their initial-state shifts to the mean of that element's atoms there.", "binding_energy_eV": {"Si 2p3/2": {"r²SCAN": 108.81, "HSE06": 108.85, "PBEsol": 108.57}, "O 1s": {"r²SCAN": 538.17, "HSE06": 538.16, "PBEsol": 538.18}}, "standard_deviation_of_those_atoms'_levels_in_r²SCAN_eV": {"Si": 0.18, "O": 0.16}, "electronic_permittivity_in_the_slab's_middle_in_r²SCAN": 2.3, "change_of_the_vacuum_level_from_the_clean_face's_in_r²SCAN_eV": -0.04}, "lines": [{"line": "Si 2p3/2", "atom": "Si1", "which_is": "Si in HI2Si, bonded to H and 2 I, and to O of the surface", "atoms_like_it_with_itself": 1, "bond_lengths_ang": {"H": [1.47], "I": [2.42, 2.45], "surface O": [1.63]}, "height_over_the_clean_face's_outermost_heavy_atom_ang": 0.6, "binding_energy_eV": {"r²SCAN": 107.92, "HSE06": 108.0, "PBEsol": 107.78}, "shifts": [{"from": "the substrate's own line", "eV": {"r²SCAN": -0.89, "HSE06": -0.85, "PBEsol": -0.79}, "initial-state_part_in_r²SCAN_eV": -0.13, "final-state_part_in_r²SCAN_eV": -0.76}, {"from": "free SiH2I2's Si bonded to 2 H and 2 I", "eV": {"r²SCAN": -0.1, "HSE06": -0.08, "PBEsol": -0.18}, "initial-state_part_in_r²SCAN_eV": 0.52, "final-state_part_in_r²SCAN_eV": -0.62}], "in_r²SCAN": {"bader_charge_without_and_with_the_hole_e": [2.55, 1.52], "species'_gain_of_bader_electrons_with_the_hole": 0.23, "correction_for_the_hole's_images_already_included_eV": 2.43}}, {"line": "I 3d5/2", "atom": "I2", "which_is": "I in HI2Si, bonded to Si", "atoms_like_it_with_itself": 2, "bond_lengths_ang": {"Si": [2.45]}, "height_over_the_clean_face's_outermost_heavy_atom_ang": 2.5, "binding_energy_eV": {"r²SCAN": 625.97, "HSE06": 625.99, "PBEsol": 625.94}, "shifts": [{"from": "free SiH2I2's I bonded to Si", "eV": {"r²SCAN": -0.67, "HSE06": -0.65, "PBEsol": -0.71}, "initial-state_part_in_r²SCAN_eV": -0.01, "final-state_part_in_r²SCAN_eV": -0.66}], "in_r²SCAN": {"bader_charge_without_and_with_the_hole_e": [-0.56, 0.13], "species'_gain_of_bader_electrons_with_the_hole": 0.1, "correction_for_the_hole's_images_already_included_eV": 2.52}}, {"line": "O 1s", "atom": "O3", "which_is": "surface O bonded to Si, and to Si of the species", "atoms_like_it_with_itself": 1, "bond_lengths_ang": {"Si": [1.63], "species Si": [1.63]}, "height_over_the_clean_face's_outermost_heavy_atom_ang": -0.8, "binding_energy_eV": {"r²SCAN": 537.84, "HSE06": 537.81, "PBEsol": 537.84}, "shifts": [{"from": "the substrate's own line", "eV": {"r²SCAN": -0.33, "HSE06": -0.35, "PBEsol": -0.34}, "initial-state_part_in_r²SCAN_eV": 0.04, "final-state_part_in_r²SCAN_eV": -0.37}], "in_r²SCAN": {"bader_charge_without_and_with_the_hole_e": [-1.62, -0.93], "correction_for_the_hole's_images_already_included_eV": 2.33}}, {"line": "Si 2p3/2", "atom": "Si4", "which_is": "surface Si bonded to H and 3 O", "atoms_like_it_with_itself": 1, "bond_lengths_ang": {"H": [1.47], "O": [1.62, 1.63, 1.64]}, "height_over_the_clean_face's_outermost_heavy_atom_ang": -1.4, "binding_energy_eV": {"r²SCAN": 108.47, "HSE06": 108.52, "PBEsol": 108.27}, "shifts": [{"from": "the substrate's own line", "eV": {"r²SCAN": -0.34, "HSE06": -0.34, "PBEsol": -0.3}, "initial-state_part_in_r²SCAN_eV": -0.37, "final-state_part_in_r²SCAN_eV": 0.03}], "in_r²SCAN": {"bader_charge_without_and_with_the_hole_e": [3.1, 3.06], "correction_for_the_hole's_images_already_included_eV": 2.21}}], "agreement_of_the_functionals": {"shifts_whose_sign_they_agree_on": 4, "shifts_whose_sign_they_disagree_on": 0, "other_shifts_within_0.1_eV_of_zero_in_one_or_more": 1, "their_mean_span": "0.07 eV, or 14% of the shifts' mean size"}, "clean_face's_top_atoms'_binding_energies_in_r²SCAN_eV": ["O bonded to H and Si, 0.3 Å deep: 538.64", "Si bonded to 4 O, 1.1 Å deep: 109.34", "O bonded to 2 Si, 1.6 Å deep: 537.91"], "structure": {"about": "In Å, with z along the outward normal. The atoms with lines are numbered, and the rest of the species and the slab's nearest atoms follow.", "cell_ang": [[12.048, 0.0, 0.0], [-0.184, 12.041, 0.0], [0.0, 0.0, 23.0]], "atoms": ["Si1 0.00 0.00 0.00", "I2 -0.56 1.46 1.88", "O3 -0.15 0.83 -1.39", "Si4 2.89 2.84 -2.04", "H -0.92 -1.15 0.03", "I 2.28 -0.79 0.18", "H 3.61 2.94 -0.77", "O 3.48 3.91 -3.10", "Si -1.34 1.74 -2.02", "O 1.36 3.33 -1.81", "O 3.10 1.33 -2.64", "O -2.73 1.05 -1.55", "O -1.27 1.60 -3.67", "O -1.14 3.29 -1.49", "O 0.12 -3.72 -0.85", "H -0.75 -4.04 -0.60", "Si 3.19 4.35 -4.63", "Si 4.13 0.57 -3.65", "Si 0.08 4.32 -1.93", "O 0.82 0.16 -4.37", "O 0.78 2.79 -4.57", "O 5.11 1.71 -4.21", "O 4.82 -2.47 -1.21", "Si -0.07 1.43 -4.76", "O 3.08 3.05 -5.59"]}, "run_times": ["the ground state of a slab in VASP, in PBEsol and then r²SCAN and then HSE06, with its answer to a field (100 atoms): 622 s on 16 vCPUs (AMD EPYC).", "a core hole of a slab in VASP, in PBEsol and then r²SCAN and then HSE06, 4 runs (100 atoms): 439 to 586 s each on 16 vCPUs (AMD EPYC)."]}